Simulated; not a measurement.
{"formula": "SnTaS2", "space_group": "P6_3/mmc", "property": "surface energy and work function", "of": {"face": "(1 0 -1 1)", "terminations": ["Sn, with S at 0.46 Å beneath it as cut", "S, with S at 0.50 Å and Ta at 0.73 Å beneath it as cut"]}, "method": {"name": "r²SCAN on a slab", "program": "dft", "known_error": "In our r²SCAN tests, work functions were 0.2 eV too low on average and up to 0.7 (37 faces of 16 crystals), and five elements' mean surface energies within 21% of measurement; compounds' are untested."}, "notes": ["The surface stress is rough: in our test on one face of a metal, it went from 0.8 to 1.9 N/m with the mesh and the thickness.", "The cut breaks 6.8 Sn–Sn (3.33 Å), 6.8 Ta–S (2.47 Å), 6.8 Ta–Ta (3.33 Å) and 1.7 Sn–S (2.83 Å) bonds per nm², for the two new faces together.", "The slab's two sides differ, so its energy and stress are their means, and any pair of numbers is in the order of the terminations.", "The slab is bare and stoichiometric. A learned potential (PET-OMat) chose its cut and starting positions, from which r²SCAN relaxed it, with its middle held. A reconstruction may have been missed, and no other thickness was tried.", "The values leave out spin–orbit coupling."], "caution": "Some of these results are doubtful; see the notes after them.", "structure": {"cell": {"a": 3.328, "c": 17.516}, "sites": [["Sn", "2a", 0, 0, 0], ["Ta", "2c", "1/3", "2/3", 0.25], ["S", "4e", 0, 0, 0.1615]], "relaxed_in": "r²SCAN", "starting_structure": "a measured one from the Crystallography Open Database", "slab": {"atoms": 32, "thickness_A": 11.4, "surface_cell": {"a": 3.33, "b": 17.83, "gamma": 84.6}}}, "values": {"mean_surface_energy_J_per_m2": 1.07, "work_function_eV": [4.33, 4.76], "mean_tensile_surface_stress_averaged_over_directions_N_per_m": 0.0, "outer_atoms_move_out_from_slab_middle_A": [{"Sn": -0.36}, {"S": -0.03}]}, "ground_state": {"method": "r²SCAN", "program": "dft", "energy_above_hull_meV_per_atom": 2, "magnetic_order": "none"}, "notes_on_the_results": {"notes": ["The final run, on a finer mesh than the relaxation's, leaves forces of up to 0.09 eV/Å, so the moves are rough.", "Another cut of this face gives 0.92 J/m², as the mean of its two sides.", "Another cut of this face gives 1.07 J/m².", "The remaining notes are on the crystal's structure and ground state.", "Spin–orbit coupling takes the ground state's density of states at the Fermi level from 0.25 to 0.31 per eV per atom."]}, "run_times": {"this_property": ["The learned potential PET-OMat, first guess at the structure, which DFT may not use (8 atoms): 6 s on 4 vCPUs (Intel Xeon).", "The learned potential PET-OMat, screening and relaxations of candidate slabs, 3 runs (at most 112 atoms): from 66 s (1 face) to 6.0 min (13 faces) on 16 vCPUs (AMD EPYC), summing to 8.7 min.", "r²SCAN relaxation in a fixed cell (8 atoms, 121 k-points, cell with vacuum, 4 steps): 16 s on 4 vCPUs (AMD EPYC).", "r²SCAN relaxation in a fixed cell, 4 runs (cell with vacuum): from 46 s (32 atoms, 33 k-points, 6 steps) to 9.1 min (64 atoms, 18 k-points, 18 steps) on 16 vCPUs (AMD EPYC), summing to 14 min.", "r²SCAN single point, 4 runs (8 atoms): from 20 s (1,156 k-points) to 1.9 min (1,564 k-points) on 4 vCPUs (AMD EPYC), summing to 4.4 min.", "r²SCAN single point, 6 runs: from 46 s (16 atoms, 828 k-points) to 3.9 min (64 atoms, 36 k-points, cell with vacuum) on 16 vCPUs (AMD EPYC), summing to 11 min.", "Together these used 9.2 vCPU-hours.", "These runs were for 5 cuts of its faces together."]}}